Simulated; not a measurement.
{"formula": "La3Zn8Al3", "space_group": "Immm", "property": "orbital make-up of the electronic states", "method": {"name": "r²SCAN, with Löwdin's projections of the states", "program": "our DFT code", "known_error": "In our tests on 61 crystals, our DFT code and VASP agreed within 0.05 eV on a centre and 1 point on a share nine times in ten, but another choice of orbitals often changes a share by 10 to 60% of itself, and typically moves a centre by 0.1 eV, or by 0.3 for an early metal's d and 0.7 for a metal's p."}, "notes": ["Our DFT code projects the states on free atoms' orbitals, made orthogonal by Löwdin's method, and our own script averages over energy, so counts and shares are approximate.", "A shell's centre is the mean energy of the middle 80% of its filled states, over all its element's atoms, and its marks are the means around their 10% and 90% points. Its count includes its share of the bonds, so a formally empty shell has one too.", "In our tests against measurement (in arXiv:1505.05245 and arXiv:2007.11150), r²SCAN put the d states of Zn and Cd 1.6 to 3.2 eV too high.", "Energies are from the Fermi level, and states are counted down to −12 eV, or −17 for La 5d, Zn 3d and Al 3p. A shell may have gaps between its marks, so its centre is a mean and needn't be a level. Weight in a distant band can pull a mark far out, and the centre too.", "Densities of states are of both spins, and are converged to about 5%, except beside narrow peaks and in dips. Those at the Fermi level are averaged over about 0.1 eV, so beside a steep edge they take in its tail.", "The rest of the states lies in shells that aren't named, such as most elements' outer s, or in no orbital, as between the atoms. Most metals' empty p shells aren't projected on, so their neighbours' counts and shares take in part of that weight.", "The d shell of La is wide enough to take in part of the neighbours' states, so its weight in the filled states and at the Fermi level can be too high.", "The f shell of La is empty in the free atom, so its count is mixed in from other states, and its weight in the filled states and at the Fermi level depends much on the projection."], "values": {"filled_shells": {"La 5d": {"electrons_per_atom": 2.8, "centre_eV": -2.11, "lower_mark_eV": -6.1, "upper_mark_eV": -0.3}, "La 4f": {"electrons_per_atom": 0.2, "centre_eV": -1.48, "lower_mark_eV": -5.0, "upper_mark_eV": -0.2}, "Zn 3d": {"electrons_per_atom": 9.9, "centre_eV": -7.4, "lower_mark_eV": -7.8, "upper_mark_eV": -7.0}, "Al 3p": {"electrons_per_atom": 2.7, "centre_eV": -2.87, "lower_mark_eV": -7.0, "upper_mark_eV": -0.5}}, "states_at_the_fermi_level_per_eV_per_atom": 0.54, "mean_states_per_eV_per_atom_in_ranges_from_the_fermi_level": {"−1.5 to 0 eV": 0.53, "−0.3 to 0 eV": 0.51, "0 to 0.3 eV": 0.52, "0 to 1.5 eV": 0.4}, "shares_at_the_fermi_level_percent": {"La 5d": 49, "Al 3p": 15, "La 4f": 4, "Zn 3d": 1, "the rest": 31}, "states_at_the_fermi_level_per_eV_per_atom_of_its_element": {"La 5d": 1.24, "La 4f": 0.096, "Zn 3d": 0.013, "Al 3p": 0.37}}, "structure": {"cell": {"a": 4.385, "b": 9.638, "c": 13.079}, "sites": [["La", "2a", 0, 0, 0], ["La", "4i", 0, 0, 0.3047], ["Zn", "8l", 0, 0.2756, 0.1386], ["Zn", "8l", 0, 0.3638, 0.3385], ["Al", "2d", 0.5, 0, 0.5], ["Al", "4h", 0, 0.2114, 0.5]], "relaxed_in": "r²SCAN", "starting_structure": "a calculated one from the Alexandria database"}, "ground_state": {"method": "r²SCAN", "program": "our DFT code", "energy_above_hull_meV_per_atom": 60, "magnetic_order": "none"}, "notes_on_the_results": {"notes": ["Within 1.5 eV of the Fermi level the density of states, per eV and atom and averaged over about 0.1 eV, is highest (0.64) at −0.45 eV. It stays above half of that from −1.98 to +0.88 eV, which reaches beyond those 1.5 eV. Within 1.5 eV of the Fermi level it is lowest (0.31) at +1.05 eV."]}, "run_times": {"this_property": ["Our DFT code, r²SCAN single point with density of states (14 atoms, 9×9×9 k-mesh, 17×17×17 k-mesh for the density of states): 2.0 min on 16 vCPUs (AMD EPYC)."]}}